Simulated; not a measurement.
{"property": "energy of a planar fault", "host": "GaAs", "host_structure": "zinc-blende", "fault": "coherent twin boundary on (1 1 1)", "condition": "+2% of biaxial strain", "series": ["The coherent twin boundary on (1 1 1) in zinc-blende GaAs, by biaxial strain"], "definition": "The energy is the excess over the perfect crystal, for each unit of the fault's area. The twin is a rotated one, which keeps the crystal's polarity. The strain lies in the fault's plane, and the crystal is free along the normal.", "method": "r²SCAN, with plane waves and PAW, in a periodic cell of 44 atoms with no vacuum, and two boundaries in its 71 Å. The stacking defines the structure, so none was searched for. The atoms and the cell relaxed along the normal, keeping the threefold symmetry. The plane waves faded out smoothly about a cutoff of 390 eV, with Gaussian smearing of 0.01 eV, and energies are taken to zero width. It was relaxed on 7×7×1 k-points, and its energy is on 11×11×1. The DFT code's search for lower electronic states ran on each final structure, and included magnetic ones. HSE06, PBEsol and LDA repeated it as single points on r²SCAN's structures, at 300, 300 and 300 eV. The structures were scaled by 0.999 for PBEsol and 0.989 for LDA, which brings the pure host to that functional's own volume. HSE06 took the coarser mesh, and its energies add r²SCAN's change from that to the finer one. TASK gave band edges alone. There is no spin–orbit coupling, and no vibration or temperature. Neighbours are listed out to 2.99 Å, or to 1.22 times the nearest one's distance if that is more.", "known_errors": "Against measured intrinsic, I2 and single Shockley faults in 20 semiconductors, the median error was 10% (6 mJ/m²) in r²SCAN, 11% in HSE06, 18% in PBEsol and 29% in LDA. r²SCAN missed by a factor of 1.7 to 4.6 in ZnO, where it was low, and in GaN, InN, BeO, ZnS and ZnSe, where it was high. Other stackings' energies weren't checked. Cells half as long again moved 14 faults' energies by 1.2 mJ/m² (0.5%) on average, and at most by 9 (2.5%). The effect of strain or of carriers hasn't been checked against measurements.", "fault_energy_mJ_per_m2": {"r2SCAN": 32.6, "HSE06": 27.8, "PBEsol": 30.0, "LDA": 31.9}, "agreement": "The methods agree on the sign. They span 4.8, or 16% of their mean size.", "band_edges": {"about": "These are one-electron levels of the repeated cell, with no exciton. Each shift is from the perfect crystal's edge, aligned by the atoms' potentials midway between faults, and a narrowing over the gap means that the bands overlap. r²SCAN looked for the edges at the crystal's valleys and along lines of the plane's zone, and the other functionals took its best k-points, which are in the cell's first two reciprocal vectors. A share is a level's within 4 Å of a fault's middle, where 18% of the atoms lie. A level that the fault binds weakly or repels depends on the faults' spacing, and on the field that their steps of potential leave between them. A shift away from the gap comes from the repetition, and a lone fault has none. Against 12 measured falls of an exciton's energy at stacking faults, HSE06's narrowing had a median error of 23% (0.03 eV). It was within 15% for six of seven faults in 4H-SiC and 78% too large for the (4,1) fault, and 31 to 52% too small in GaN, ZnO and GaAs. Other boundaries' levels weren't checked. Cells half as long again moved five narrowings by 0.02 eV (14%) on average, and more than doubled 3C-SiC's, which is polar.", "HSE06": {"perfect_gap_eV": 0.952, "narrowing_eV": -0.012, "last_filled_level": {"shift_eV": -0.003, "share_near_a_fault": 0.18, "k_in_the_plane": [0.0, 0.0]}, "first_empty_level": {"shift_eV": 0.008, "share_near_a_fault": 0.16, "k_in_the_plane": [0.0, 0.0]}}, "r2SCAN": {"perfect_gap_eV": 0.582, "narrowing_eV": -0.01, "last_filled_level": {"shift_eV": -0.003, "share_near_a_fault": 0.18, "k_in_the_plane": [0.0, 0.0]}, "first_empty_level": {"shift_eV": 0.008, "share_near_a_fault": 0.16, "k_in_the_plane": [0.0, 0.0]}}, "TASK": {"perfect_gap_eV": 1.249, "narrowing_eV": -0.012, "last_filled_level": {"shift_eV": -0.003, "share_near_a_fault": 0.18, "k_in_the_plane": [0.0, 0.0]}, "first_empty_level": {"shift_eV": 0.008, "share_near_a_fault": 0.15, "k_in_the_plane": [0.0, 0.0]}}, "agreement_on_the_narrowing": "A method is within 0.01 of zero, so the sign is unsure. They span 0.002, or 18% of their mean size."}, "rise_in_an_electron's_potential_energy_across_the_fault_towards_the_cation_face_eV": {"r2SCAN": 0.006, "HSE06": 0.008, "PBEsol": 0.006, "LDA": 0.003}, "at_the_fault_r2SCAN": {"energy_for_each_cell_of_the_plane_meV": 29.4, "area_of_that_cell_ang2": 14.47, "on_the_coarser_mesh_mJ_per_m2": 32.4, "expansion_along_the_normal_ang": 0.021, "layers_by_cubic_or_hexagonal_stacking": "ccccchcccccccccchccccc", "nearest_inequivalent_atoms": [{"element": "As", "height_ang": -5.28, "stacking": "cubic", "neighbours_ang": "1 Ga at 2.457, 3 Ga at 2.488", "bader_charge_e": -0.76}, {"element": "Ga", "height_ang": -4.49, "stacking": "cubic", "neighbours_ang": "1 As at 2.456, 3 As at 2.488", "bader_charge_e": 0.76}, {"element": "As", "height_ang": -2.03, "stacking": "cubic", "neighbours_ang": "1 Ga at 2.456, 3 Ga at 2.491", "bader_charge_e": -0.77}, {"element": "Ga", "height_ang": -1.24, "stacking": "hexagonal", "neighbours_ang": "1 As at 2.472, 3 As at 2.491", "bader_charge_e": 0.76}, {"element": "As", "height_ang": 1.24, "stacking": "hexagonal", "neighbours_ang": "1 Ga at 2.472, 3 Ga at 2.490", "bader_charge_e": -0.76}, {"element": "Ga", "height_ang": 2.03, "stacking": "cubic", "neighbours_ang": "1 As at 2.456, 3 As at 2.490", "bader_charge_e": 0.77}, {"element": "As", "height_ang": 4.48, "stacking": "cubic", "neighbours_ang": "1 Ga at 2.456, 3 Ga at 2.488", "bader_charge_e": -0.76}, {"element": "Ga", "height_ang": 5.27, "stacking": "cubic", "neighbours_ang": "1 As at 2.457, 3 As at 2.488", "bader_charge_e": 0.76}]}, "perfect_crystal_r2SCAN": {"space_group": "F-43m (216)", "unstrained_cell_to_which_the_indices_refer": {"a_ang": 5.668, "b_ang": 5.668, "c_ang": 5.668, "alpha": 90.0, "beta": 90.0, "gamma": 90.0}, "bulk_modulus_at_fixed_shape_and_sites_GPa": 72, "unstrained_gap_eV": 0.96, "stress_xx_yy_zz_GPa_tension_positive": [3.1, 3.1, 0.0], "atoms": [{"element": "As", "neighbours_ang": "1 Ga at 2.457, 3 Ga at 2.489", "bader_charge_e": -0.76}, {"element": "Ga", "neighbours_ang": "1 As at 2.457, 3 As at 2.489", "bader_charge_e": 0.76}]}, "structure_r2SCAN": {"space_group": "P6_3mc (186)", "cell_ang": [[4.088, 0.0, 0.0], [2.044, 3.54, 0.0], [0.0, 0.0, 71.449]], "atoms_ang": ["Ga 0.000 0.000 -0.022", "As 0.000 0.000 2.436", "Ga 4.088 2.360 3.224", "As 4.088 2.360 5.681", "Ga 2.044 1.180 6.469", "As 2.044 1.180 8.927", "Ga 0.000 0.000 9.715", "As 0.000 0.000 12.172", "Ga 4.088 2.360 12.961", "As 4.088 2.360 15.416", "Ga 2.044 1.180 16.213", "As 2.044 1.180 18.685", "Ga 4.088 2.360 19.477", "As 4.088 2.360 21.933", "Ga 0.000 0.000 22.721", "As 0.000 0.000 25.178", "Ga 2.044 1.180 25.966", "As 2.044 1.180 28.424", "Ga 4.088 2.360 29.212", "As 4.088 2.360 31.669", "Ga 0.000 0.000 32.457", "As 0.000 0.000 34.915", "Ga 2.044 1.180 35.703", "As 2.044 1.180 38.160", "Ga 4.088 2.360 38.949", "As 4.088 2.360 41.406", "Ga 0.000 0.000 42.194", "As 0.000 0.000 44.651", "Ga 2.044 1.180 45.440", "As 2.044 1.180 47.897", "Ga 4.088 2.360 48.685", "As 4.088 2.360 51.141", "Ga 0.000 0.000 51.937", "As 0.000 0.000 54.410", "Ga 4.088 2.360 55.202", "As 4.088 2.360 57.657", "Ga 2.044 1.180 58.445", "As 2.044 1.180 60.903", "Ga 0.000 0.000 61.691", "As 0.000 0.000 64.148", "Ga 4.088 2.360 64.937", "As 4.088 2.360 67.394", "Ga 2.044 1.180 68.182", "As 2.044 1.180 70.639"]}, "run_times": ["r²SCAN relaxation of the perfect crystal, in the DFT code (2 atoms): 9 s on 8 vCPUs (AMD EPYC).", "r²SCAN relaxation of a fault, with single points of it and of the perfect crystal, in the DFT code (44 atoms): 377 s on 16 vCPUs (AMD EPYC).", "HSE06 single points on r²SCAN's structures, in the DFT code (44 atoms): 35 s on one H100.", "PBEsol search for the perfect crystal's volume, in the DFT code (2 atoms): 3 s on 8 vCPUs (AMD EPYC).", "PBEsol single points on r²SCAN's structures, in the DFT code (44 atoms): 178 s on 16 vCPUs (AMD EPYC).", "LDA search for the perfect crystal's volume, in the DFT code (2 atoms): 4 s on 8 vCPUs (AMD EPYC).", "LDA single points on r²SCAN's structures, in the DFT code (44 atoms): 164 s on 16 vCPUs (AMD EPYC).", "TASK single points on r²SCAN's structures, in the DFT code (44 atoms): 247 s on 16 vCPUs (AMD EPYC)."]}